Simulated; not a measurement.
{"formula": "LaTh3S4", "space_group": "Cmmm", "property": "relaxed structure and formation energy", "method": {"name": "r²SCAN", "program": "our DFT code", "known_error": "On compounds other than oxides and halides in our tests, it missed measured formation enthalpies by 0.06 eV per atom and volumes by 1.6% on average. Its competing phases and elements may have used any of our builds. Put on one zero, their energies agreed within 0.13 meV per atom in nine of ten, but about one magnetic run in fifty ended in another state."}, "notes": ["A learned potential took the relaxation's first steps, and DFT finished it. No distortion of lower symmetry was looked for, except any that an order of spins or orbitals brings, so the crystal may be unstable against one.", "The values with spin–orbit coupling rest on a further run, with no atom moved. All the others leave it out. In our tests on ThN and ThTe, the coupling raised the formation energy by 0.01 eV per atom in our DFT code, but by 0.06 and 0.03 in VASP.", "The hull is built from a list of measured and predicted phases of these elements, in the same method. Most of those were relaxed by a learned potential and then loosely by DFT, which in a few left the potential's cell as it was.", "In our tests the cohesive energies of Th to Cm missed by up to 1 eV per atom.", "The states at the Fermi level are averaged over about 0.1 eV.", "A label such as Th1 counts that element's sites, in the structure's order.", "The formation energy is relative to double hcp La, fcc Th and orthorhombic S₈.", "Our list of phases has no other structure of this formula, so none was compared.", "Thorium has no stable isotope, so this crystal is radioactive."], "structure": {"cell": {"a": 8.153, "b": 11.518, "c": 4.067}, "sites": [["La", "2a", 0, 0, 0], ["Th", "2b", 0.5, 0, 0], ["Th", "4f", 0.25, 0.25, 0.5], ["S", "4h", 0.2537, 0, 0.5], ["S", "4i", 0, 0.2516, 0]], "relaxed_in": "r²SCAN", "before_relaxation": {"source": "a calculated one from the Alexandria database", "space_group": "Cmmm", "cell": {"a": 8.071, "b": 11.492, "c": 4.103}, "sites": [["La", "2a", 0, 0, 0], ["Th", "2b", 0.5, 0, 0], ["Th", "4f", 0.25, 0.25, 0.5], ["S", "4h", 0.2535, 0, 0.5], ["S", "4i", 0, 0.2516, 0]]}}, "values": {"formation_energy_eV_per_atom": -2.127, "energy_above_hull_meV_per_atom": 12, "cohesive_energy_eV_per_atom": 6.32, "band_gap_eV": 0.0, "states_at_fermi_level_per_eV_per_atom": 0.53, "unenhanced_sommerfeld_coefficient_mJ_per_K2_per_mol_of_atoms": 1.25, "density_g_per_cm3": 8.38, "volume_Å3_per_atom": 23.87, "magnetic_order": "none", "formation_energy_with_spin_orbit_eV_per_atom": -2.116, "band_gap_with_spin_orbit_eV": 0.0, "states_at_fermi_level_with_spin_orbit_per_eV_per_atom": 0.52, "dimensions_of_bonding": 3, "is_polar": false, "nearest_neighbours_Å": {"Th–S": 2.86, "La–S": 2.9}, "neighbours": {"La": "6 S at 2.90 Å [LaS₆ octahedron]", "Th1": "6 S at 2.86 Å [ThS₆ octahedron]", "Th2": "6 S at 2.88 Å [ThS₆ octahedron]", "S1": "4 Th (2 at 2.86 and 2 at 2.88 Å) and 2 La at 2.90 Å", "S2": "5 Th (1 at 2.86 and 4 at 2.88 Å) and 1 La at 2.90 Å"}, "lowest_mixture_of_other_formulas": [{"formula": "ThS", "space_group": "Fm-3m", "share_of_atoms": 0.75, "formation_energy_eV_per_atom": -2.041, "structure_is_from": "the Materials Project"}, {"formula": "LaS", "space_group": "Fm-3m", "share_of_atoms": 0.25, "formation_energy_eV_per_atom": -2.435, "structure_is_from": "the Materials Project"}], "energy_above_that_mixture_meV_per_atom": 12}, "notes_on_the_results": {"notes": ["Through its 6 S, La shares edges with 2 La and 10 Th, and corners with 6 Th. Through its 6 S, Th1 shares edges with 2 La and 10 Th, and corners with 6 La. Through its 6 S, Th2 shares edges with 4 La and 8 Th, and corners with 6 Th (Th–S–Th 179°).", "No lower state came from starting with parallel or opposed spins. The first, coarse run had moments, which died in the relaxation."]}, "run_times": {"relaxation_and_ground_state": ["The learned potential PET-MAD, first guess at the structure, which DFT may not use (8 atoms): 12 s on 4 vCPUs (Intel Xeon).", "Our DFT code, r²SCAN single point, 9 runs (8 atoms): from 11 s (180 k-points, light settings) to 29 s (180 k-points, spin-polarised, light settings) on 4 vCPUs (Intel Xeon), summing to 3.2 min.", "Our DFT code, r²SCAN single point, 3 runs (16 atoms, spin-polarised, light settings): from 9 s to 44 s (both of those: 90 k-points) on 16 vCPUs, summing to 68 s.", "Our DFT code, r²SCAN relaxation, 3 runs (8 atoms, 4 steps): from 13 s to 23 s (both of those: 224 k-points, spin-polarised) on 16 vCPUs (Intel Xeon), summing to 51 s.", "Our DFT code, r²SCAN single point with band energies (8 atoms, 240 k-points, bands at 185 k-points): 12 s on 16 vCPUs (Intel Xeon).", "Our DFT code, r²SCAN single point with density of states (8 atoms, 96 k-points, 768-point k-mesh for the density of states): 27 s on 4 vCPUs (Intel Xeon).", "Our DFT code, r²SCAN+SOC single point with density of states (8 atoms, 96 k-points, 768-point k-mesh for the density of states): 32 s on 16 vCPUs (Intel Xeon).", "Together these used 59 vCPU-minutes."]}}